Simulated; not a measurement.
{"formula": "K6Si2O7", "space_group": "P2_1/c", "property": "Seebeck coefficient against doping and temperature", "of": {"carriers": "holes"}, "method": {"name": "Boltzmann equation at a constant relaxation time, on HSE06's bands with spin–orbit coupling, as our own script fitted them to its levels and r²SCAN's", "program": "The DFT code and BoltzTraP2 26.3.1", "known_error": "In our only tests with gaps over 1 eV in r²SCAN, on three oxides and TiCoSb, whose gaps reach 2.2 eV, it fell short of all 14 measured coefficients, typically by a third. Our checks add no k-points between the lines that a note describes, so a value can occasionally be off by several times what they show, above all where many bands cross near an edge, as in a supercell."}, "notes": ["Each mass is that of one parabolic band with as many holes and the same conductivity or Seebeck coefficient.", "The values without an axis are for grains of all orientations side by side. In so low a symmetry the axes are the conductivity's principal ones, which are found anew at each doping and temperature.", "While one sign of carrier conducts, the coefficient depends on how the relaxation time changes with energy, and not on its length. The second set of values has scattering in proportion to the density of states, which in doped crystals missed measurements by more, nearly always falling short, and sometimes had the wrong sign.", "Doping only moves the Fermi level in the static crystal's bands, which is crude at 10²¹ per cm³. Phonon drag and polarons are left out, and whether the crystal can be so doped or so heated isn't calculated.", "The remaining notes are on the crystal's structure and ground state.", "The gap in r²SCAN is typically 20 to 30% too narrow, by our tests."], "caution": "Some of these results are doubtful; see the notes after them.", "structure": {"cell": {"a": 6.436, "b": 8.87, "c": 10.855, "beta": 124.88}, "sites": [["K", "4e", 0.1028, 0.2179, 0.2224], ["K", "4e", 0.2931, 0.5262, 0.0454], ["K", "4e", 0.4708, 0.149, 0.0857], ["Si", "4e", 0.174, 0.636, 0.6263], ["O", "2a", 0, 0, 0], ["O", "4e", 0.0054, 0.2147, 0.4346], ["O", "4e", 0.2391, 0.5818, 0.7878], ["O", "4e", 0.4279, 0.6589, 0.6287]], "relaxed_in": "r²SCAN", "starting_structure": "a measured one from the Crystallography Open Database"}, "values": {"net_doping_per_cm3": [1e+18, 1e+19, 1e+20, 1e+21], "seebeck_coefficient_microvolt_per_K": {"300 K": [765, 566, 368, 169], "600 K": [805, 607, 408, 207], "900 K": [826, 628, 429, 228]}, "seebeck_coefficient_with_scattering_by_density_of_states_microvolt_per_K": {"300 K": [735, 537, 338, 142], "600 K": [790, 592, 393, 194], "900 K": [820, 621, 423, 223]}, "seebeck_coefficient_by_axis_microvolt_per_K": {"best conducting": {"300 K": [758, 560, 361, 160], "600 K": [796, 597, 398, 197], "900 K": [816, 618, 419, 217]}, "second": {"300 K": [764, 566, 367, 168], "600 K": [806, 607, 408, 207], "900 K": [826, 628, 429, 228]}, "third": {"300 K": [813, 615, 417, 221], "600 K": [844, 646, 447, 246], "900 K": [858, 660, 461, 260]}}, "conductivity_over_relaxation_time_1e18_per_ohm_m_s": {"300 K": [0.0023, 0.023, 0.23, 2.1], "600 K": [0.0013, 0.013, 0.13, 1.2], "900 K": [0.00083, 0.0083, 0.082, 0.76]}, "conductivity_over_relaxation_time_by_axis_1e18_per_ohm_m_s": {"best conducting": {"300 K": [0.0034, 0.034, 0.34, 3.0], "600 K": [0.0018, 0.018, 0.17, 1.6], "900 K": [0.0011, 0.011, 0.11, 0.99]}, "second": {"300 K": [0.003, 0.03, 0.3, 2.7], "600 K": [0.0017, 0.017, 0.16, 1.5], "900 K": [0.0011, 0.011, 0.11, 0.98]}, "third": {"300 K": [0.00056, 0.0056, 0.056, 0.56], "600 K": [0.00044, 0.0044, 0.044, 0.42], "900 K": [0.00033, 0.0033, 0.033, 0.32]}}, "fermi_level_below_the_valence_band_top_eV": {"300 K": [-0.18, -0.12, -0.06, 0.0], "600 K": [-0.42, -0.3, -0.18, -0.05], "900 K": [-0.66, -0.48, -0.3, -0.12]}, "conductivity_mass_in_electron_masses": {"300 K": [12, 12, 12, 14], "600 K": [22, 22, 22, 24], "900 K": [34, 34, 34, 37]}, "seebeck_mass_in_electron_masses": {"300 K": [8.2, 8.2, 8.1, 7.3], "600 K": [5.6, 5.6, 5.6, 5.1], "900 K": [4.4, 4.4, 4.3, 4.1]}, "highest_power_factor_over_relaxation_time_1e10_W_per_m_K2_s": {"300 K": 6.1, "600 K": 5.0, "900 K": 4.0}, "doping_at_that_power_factor_per_cm3": {"300 K": 8e+20, "600 K": 1e+21, "900 K": 1e+21}, "seebeck_coefficient_at_that_power_factor_microvolt_per_K": {"300 K": 189, "600 K": 207, "900 K": 228}, "gap_of_these_bands_eV": 5.25}, "ground_state": {"method": "r²SCAN", "program": "dft", "energy_above_hull_meV_per_atom": 0, "magnetic_order": "none"}, "notes_on_the_results": {"notes": ["The holes are so heavy that they may hop rather than move in bands, which the calculation assumes.", "The bands are r²SCAN's, corrected by a fit to HSE06's own levels at 36 k-points. Near the edges the fit misses a point that is left out of it by about 1 meV, on average.", "The bands have a gap of 5.25 eV, against a gap of 4.26 eV in r²SCAN with spin–orbit coupling.", "Within 0.3 eV of their top, the valence bands have maxima at Γ (one valley), at the zone-boundary point k = (0.5, 0.5, 0) (one valley, 0.03 eV lower), at a point near k = (0.4, 0.19, −0.63) (one valley, 0.10 eV lower), at the zone-boundary point k = (0.5, 0.5, −0.5) (one valley, 0.10 eV lower) and further off at other points. Here k is in the reciprocal axes of the conventional cell. Valleys with a barrier of under 15 meV between them count as one. Where two bands cross, the interpolation can make the crossing look like a valley.", "The sums count the calculated bands' states within 1.2 eV of the band edges, with BoltzTraP2's limit on the Fermi function's argument (fd._FD_XMAX) set to 60. For the second set, our script finds the mean squared velocity at each energy in bins of 0.005 meV, on up to eight randomly shifted k-meshes.", "BoltzTraP2 interpolated the bands from 368 k-points that symmetry leaves distinct, and misses further points near the edges by about 1 meV. The crystal's lattice planes lie up to 8.9 Å apart, so each k-point near a band edge was put on a line of 12 across the zone, at right angles to those planes. As a check, the sums were repeated with lines of half as many, and with a Fourier series that is smoother from one line to the next, each time with other random shifts. That changes the given tables of Seebeck coefficients and conductivities by 4% or less, with a coefficient's size taken as at least 86 μV/K and at most 500.", "The highest power factor is sought among the dopings of 10¹⁷ to 10²¹ per cm³ that give the coefficient the carriers' own sign, and leave the Fermi level within 0.5 eV of the gap. At 600 and 900 K it is still rising at one of those limits."]}, "run_times": {"this_property": ["r²SCAN+SOC single point with band energies, 4 runs (30 atoms, 24 k-points): from 18 s (bands at 6 k-points) to 1.8 min (bands at 74 k-points) on 16 vCPUs, summing to 4.5 min.", "Gaussian-process model of a hybrid's correction to the bands, 3 runs: 1 to 2 s each on 4 vCPUs (AMD EPYC), summing to 4 s.", "HSE06+SOC single point with band energies, 5 runs (30 atoms, 12 k-points, bands at 6 k-points, light settings): 2.5 to 3.2 min each on 32 vCPUs (Intel Xeon), summing to 14 min.", "r²SCAN+SOC single point with band energies, 4 runs (30 atoms, 24 k-points, bands at 64 k-points): 73 s to 2.7 min each on 16 vCPUs (Intel Xeon), summing to 9.2 min.", "BoltzTraP2, band interpolation and Boltzmann transport, 3 runs (30 atoms, 17 bands): from 11 s (368 irreducible k-points) to 12 s (263 irreducible k-points) on 4 vCPUs (AMD EPYC), summing to 34 s.", "BoltzTraP2, band interpolation and search for valleys (30 atoms, 17 bands, 118 irreducible k-points): 3 s on 4 vCPUs (AMD EPYC).", "Together these used 11 vCPU-hours."]}}